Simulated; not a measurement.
{"formula": "Mn2AtCl3", "space_group": "P-3m1", "property": "orbital make-up of the electronic states", "method": {"name": "r²SCAN+U+rVV10 (U = 1.7 eV on Mn), with Löwdin's projections of the states", "program": "our DFT code", "known_error": "In our tests on eleven compounds of Cr to Ni, VASP's U, which acts on other orbitals than our DFT code's, gave the d states 1 to 9 points more of the valence edge, in one made the lowest empty state another band's, and moved the d states' centre up by up to 0.4 eV and the anion's p down by up to 0.6 in the five where those were compared, while another choice of orbitals often changes a share by 10 to 60% of itself."}, "notes": ["Our DFT code projects the states on free atoms' orbitals, made orthogonal by Löwdin's method, and our own script averages over energy, so counts and shares are approximate.", "A shell's centre is the mean energy of the middle 80% of its filled states, over all its element's atoms, and its marks are the means around their 10% and 90% points. Its count includes its share of the bonds, so a formally empty shell has one too.", "Energies are from the valence-band top, and states are counted down to −12 eV, or −17 for At 6p and Cl 3p. A shell may have gaps between its marks, so its centre is a mean and needn't be a level. Weight in a distant band can pull a mark far out, and the centre too.", "The U lowers the filled states of the shell that it acts on and raises the empty ones, so these figures depend on its size.", "The shares of the highest filled and the lowest empty state are means over any states that are degenerate with them. Those within 0.3 eV can differ, since a flatter band nearby can outweigh that state.", "The rest of the states lies in shells that aren't named, such as most elements' outer s, or in no orbital, as between the atoms. Most metals' empty p shells aren't projected on, so their neighbours' counts and shares take in part of that weight.", "These states are calculated without spin–orbit coupling, which would split At 6p.", "The remaining notes are on the crystal's structure and ground state.", "Nearly all the compounds of At from which the hull is built are copies of like elements' compounds, so a missing competing phase is likelier than usual.", "Spin–orbit coupling, left out unless a result names it, is strong in At. In our r²SCAN tests it raised four astatides' formation energies by 0.2 eV per At atom, lowered KAtF₄'s by as much, and narrowed the astatides' gaps by up to 0.9 eV.", "In our tests on five chlorides and bromides, the gap in r²SCAN with a U was up to 1.5 eV too narrow.", "With spin–orbit coupling a gap in r²SCAN+U+rVV10 is usually too narrow, so it needn't be nearer the real one than the gap without.", "r²SCAN+U+rVV10 can choose the wrong magnetic order, or give one to a crystal that really has none."], "caution": "The crystal's structure or ground state is in some doubt; see the notes after the results.", "structure": {"cell": {"a": 7.618, "c": 6.492}, "sites": [["Mn", "1a", 0, 0, 0], ["Mn", "3e", 0.5, 0, 0], ["At", "2d", "1/3", "2/3", 0.3034], ["Cl", "6i", 0.167, 0.833, 0.7957]], "relaxed_in": "r²SCAN+U+rVV10 (U = 1.7 eV on Mn)", "starting_structure": "a guess, made by putting other elements into another crystal's structure, with its cell estimated from like compounds, by learned potentials and a fit to DFT's volumes"}, "values": {"filled_shells": {"Mn 3d": {"electrons_per_atom": 5.2, "centre_eV": -3.73, "lower_mark_eV": -5.0, "upper_mark_eV": -1.8}, "At 6p": {"electrons_per_atom": 5.4, "centre_eV": -1.47, "lower_mark_eV": -3.9, "upper_mark_eV": -0.4}, "Cl 3p": {"electrons_per_atom": 5.6, "centre_eV": -3.49, "lower_mark_eV": -5.0, "upper_mark_eV": -1.6}}, "shares_within_0.3_eV_of_the_valence_band_top_percent": {"At 6p": 64, "Cl 3p": 20, "Mn 3d": 14, "the rest": 2}, "shares_within_0.3_eV_of_the_conduction_band_bottom_percent": {"Mn 3d": 86, "Cl 3p": 1, "At 6p": 1, "the rest": 12}, "shares_of_the_highest_filled_state_percent": {"At 6p": 67, "Cl 3p": 19, "Mn 3d": 14, "the rest": 1}, "shares_of_the_lowest_empty_state_percent": {"Mn 3d": 83, "At 6p": 2, "the rest": 15}}, "ground_state": {"method": "r²SCAN+U+rVV10", "program": "our DFT code", "energy_above_hull_meV_per_atom": 0, "magnetic_order": "antiferromagnetic"}, "notes_on_the_results": {"notes": ["The remaining notes are on the crystal's structure and ground state.", "The ground state's band edges weren't searched for again with spin–orbit coupling, so its gap with that may be too wide."]}, "run_times": {"this_property": ["Our DFT code, r²SCAN+U+rVV10 single point with density of states (24 atoms, 48 k-points, 405-point k-mesh for the density of states, spin-polarised): 2.4 min on 16 vCPUs (Intel Xeon)."]}}